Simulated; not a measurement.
{"formula": "Rb3Ge2Cl7", "space_group": "I4/mmm", "property": "orbital make-up of the electronic states", "method": {"name": "r²SCAN+rVV10, with Löwdin's projections of the states", "program": "our DFT code", "known_error": "In our tests on 61 crystals, our DFT code and VASP agreed within 0.05 eV on a centre and 1 point on a share nine times in ten, but another choice of orbitals often changes a share by 10 to 60% of itself, and typically moves a centre by 0.1 eV, or by 0.3 for an early metal's d and 0.7 for a metal's p."}, "notes": ["Our DFT code projects the states on free atoms' orbitals, made orthogonal by Löwdin's method, and our own script averages over energy, so counts and shares are approximate.", "A shell's centre is the mean energy of the middle 80% of its filled states, over all its element's atoms, and its marks are the means around their 10% and 90% points. Its count includes its share of the bonds, so a formally empty shell has one too.", "Energies are from the valence-band top, and states are counted down to −17 eV. A shell may have gaps between its marks, so its centre is a mean and needn't be a level. Weight in a distant band can pull a mark far out, and the centre too.", "The shares of the highest filled and the lowest empty state are means over any states that are degenerate with them. Those within 0.3 eV can differ, since a flatter band nearby can outweigh that state.", "The rest of the states lies in shells that aren't named, such as most elements' outer s, or in no orbital, as between the atoms. Most metals' empty p shells aren't projected on, so their neighbours' counts and shares take in part of that weight.", "These states are calculated without spin–orbit coupling, which would split Rb 4p.", "The remaining notes are on the crystal's structure and ground state.", "The gap of a halide in r²SCAN+rVV10 is typically 25 to 35% too narrow, by our tests."], "values": {"filled_shells": {"Rb 4p": {"electrons_per_atom": 6.0, "centre_eV": -11.37, "lower_mark_eV": -11.4, "upper_mark_eV": -11.3}, "Ge 4s": {"electrons_per_atom": 1.9, "centre_eV": -7.0, "lower_mark_eV": -11.5, "upper_mark_eV": -1.4}, "Ge 4p": {"electrons_per_atom": 1.6, "centre_eV": null, "lower_mark_eV": null, "upper_mark_eV": -3.0}, "Cl 3p": {"electrons_per_atom": 5.5, "centre_eV": -3.87, "lower_mark_eV": -5.8, "upper_mark_eV": -2.9}}, "shares_within_0.3_eV_of_the_valence_band_top_percent": {"Cl 3p": 51, "Ge 4s": 36, "Ge 4p": 9, "the rest": 4}, "shares_within_0.3_eV_of_the_conduction_band_bottom_percent": {"Ge 4p": 78, "Cl 3p": 5, "Ge 4s": 1, "the rest": 16}, "shares_of_the_highest_filled_state_percent": {"Cl 3p": 57, "Ge 4s": 40, "Ge 4p": 1, "the rest": 2}, "shares_of_the_lowest_empty_state_percent": {"Ge 4p": 81, "Cl 3p": 2, "the rest": 17}}, "structure": {"cell": {"a": 5.173, "c": 26.547}, "sites": [["Rb", "2a", 0, 0, 0], ["Rb", "4e", 0, 0, 0.1809], ["Ge", "4e", 0, 0, 0.3999], ["Cl", "2b", 0, 0, 0.5], ["Cl", "4e", 0, 0, 0.3023], ["Cl", "8g", 0, 0.5, 0.0971]], "relaxed_in": "r²SCAN+rVV10", "starting_structure": "a calculated one from the Alexandria database"}, "ground_state": {"method": "r²SCAN+rVV10", "program": "our DFT code", "energy_above_hull_meV_per_atom": 38, "magnetic_order": "none"}, "notes_on_the_results": {"notes": ["Part of Ge 4p lies far down, among the s bands, which pull its lower mark down to −16.4 eV, and can pull its centre too, which comes out at −7.00 eV, so neither is given as a value.", "The highest energy at which Rb 4p holds most of the states is −11.28 eV, and the next band begins 1.15 eV above that."]}, "run_times": {"this_property": ["Our DFT code, r²SCAN+rVV10 single point with density of states (12 atoms, 5×5×5 k-mesh, 11×11×11 k-mesh for the density of states): 43 s on 16 vCPUs (Intel Xeon)."]}}